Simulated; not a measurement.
{"formula": "C14H14N2O2S2", "space_group": "P-1", "property": "band gap", "method": {"name": "HSE06, without phonons or spin–orbit coupling, but for the values that name the coupling", "program": "dft", "known_error": ""}, "notes": ["Coordinates of k are in the reciprocal axes of the conventional cell."], "values": {"band_gap_eV": 3.95, "gap_type": "direct", "valence_top_at": "zone-boundary point k = (0, 0.5, −0.5)", "conduction_bottom_at": "zone-boundary point k = (0, 0.5, −0.5)", "least_direct_gap_eV": 3.95, "band_gap_with_spin_orbit_eV": 3.95}, "structure": {"cell": {"a": 7.502, "b": 9.677, "c": 10.719, "alpha": 105.62, "beta": 104.47, "gamma": 99.51}, "sites": [["C", "2i", -0.0059, 0.4775, 0.3235], ["C", "2i", 0.0084, 0.2385, 0.9353], ["C", "2i", 0.0407, 0.2401, 0.5544], ["C", "2i", 0.076, 0.0346, 0.7836], ["C", "2i", 0.0831, 0.0615, 0.2154], ["C", "2i", 0.1209, 0.1845, 0.8587], ["C", "2i", 0.134, 0.741, 0.43], ["C", "2i", 0.1506, 0.8587, 0.0646], ["C", "2i", 0.1499, 0.5979, 0.3714], ["C", "2i", 0.1799, 0.4997, 0.6634], ["C", "2i", 0.1985, 0.359, 0.6008], ["C", "2i", 0.1969, 1.0083, 0.139], ["C", "2i", 0.3003, 0.8702, 0.4702], ["C", "2i", 0.3578, 0.7024, 0.9969], ["H", "2i", 0.0074, 0.3672, 0.2774], ["H", "2i", 0.054, 0.13, 0.5061], ["H", "2i", 0.0435, 0.3549, 0.9949], ["H", "2i", 0.1654, 0.9928, 0.7248], ["H", "2i", 0.1218, 0.178, 0.2752], ["H", "2i", 0.244, 0.2595, 0.8568], ["H", "2i", 0.2763, 0.852, 0.9095], ["H", "2i", 0.2856, 0.5798, 0.3627], ["H", "2i", 0.2845, 0.9692, 0.5402], ["H", "2i", 0.334, 0.344, 0.5891], ["H", "2i", 0.3214, 0.0816, 0.1376], ["H", "2i", 0.3151, 0.8953, 0.3791], ["H", "2i", 0.4321, 0.8456, 0.5187], ["H", "2i", 0.4851, 0.4266, 0.0854], ["O", "2i", 0.3276, 0.7846, 0.7368], ["O", "2i", 0.4663, 0.3879, 0.3113], ["N", "2i", 0.2647, 0.8068, 0.9834], ["N", "2i", 0.4509, 0.658, 0.9026], ["S", "2i", 0.3752, 0.6316, 0.1246], ["S", "2i", 0.3811, 0.6486, 0.7384]], "relaxed_in": "r²SCAN+rVV10", "starting_structure": "a measured one from the Crystallography Open Database"}, "ground_state": {"method": "r²SCAN+rVV10", "program": "dft", "energy_above_hull_meV_per_atom": 210, "band_gap_eV": 3.14, "magnetic_order": "none"}, "notes_on_the_results": {"notes": ["Spin–orbit coupling doesn't change the gap in r²SCAN on this structure, and so is taken not to change HSE06's.", "The remaining notes are on the crystal's structure and ground state.", "Its volume ends 8% smaller than in the measured structure from which it began. The calculation leaves out thermal and zero-point expansion."]}, "run_times": {"this_property": ["HSE06 single point with band energies (68 atoms, 12 k-points, bands at 6 k-points): 32 s on 32 vCPUs (Intel Xeon).", "r²SCAN single point, 2 runs (68 atoms): 8 s (18 k-points) and 14 s (60 k-points) on 16 vCPUs (AMD EPYC).", "r²SCAN single point with band energies, 2 runs (68 atoms, 18 k-points): 20 s (bands at 85 k-points) and 43 s (bands at 47 k-points) on 16 vCPUs.", "r²SCAN+SOC single point with band energies (68 atoms, 18 k-points, with a search for the band edges over many further k-points): 27 s on 16 vCPUs (AMD EPYC).", "Together these used 47 vCPU-minutes.", "Of these, the runs added for a study of the band edges with spin–orbit coupling (methods run: r²SCAN, r²SCAN+SOC) used 30 vCPU-minutes.", "A calculation may also rest on runs that weren't added for it."]}}